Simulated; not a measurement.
{"formula": "Sr2PdPt4Si3", "space_group": "P-4m2", "property": "Bader charges", "method": {"name": "r²SCAN, with Bader's analysis of the density", "program": "our DFT code", "known_error": "In our tests on over 100 crystals, our DFT code's and VASP's mean charges of an element differed by 0.01 e in the median, and by about 0.3 e at most, in perchlorates, where our DFT code's match a calculation with all the electrons."}, "notes": ["Sites are numbered by element in the order of the structure's list, and are given only where an element's atoms differ by 0.05 e or more.", "A Bader charge is not an oxidation state: in a salt it's usually smaller, and in an alloy it also counts how the atoms share the space.", "Our own script averages the atoms' charges, and gives any maximum of the density on a bond between two like atoms of a non-metal or metalloid to those atoms.", "Electrons between the atoms, as in an electride, count as an atom's unless the density has a maximum there.", "The values leave out spin–orbit coupling."], "structure": {"cell": {"a": 4.315, "c": 10.08}, "sites": [["Sr", "2g", 0, 0.5, 0.2438], ["Pd", "1a", 0, 0, 0], ["Pt", "1c", 0.5, 0.5, 0.5], ["Pt", "1d", 0, 0, 0.5], ["Pt", "2g", 0, 0.5, 0.8528], ["Si", "1b", 0.5, 0.5, 0], ["Si", "2g", 0, 0.5, 0.6199]], "relaxed_in": "r²SCAN", "starting_structure": "a calculated one from the Alexandria database"}, "values": {"mean_charges_e": {"Sr": 1.43, "Pd": -0.25, "Pt": -1.28, "Si": 0.84}, "charges_of_unlike_sites_e": {"Pt1": -1.25, "Pt2": -1.24, "Pt3": -1.33, "Si1": 0.33, "Si2": 1.1}, "mean_basin_volumes_Å3": {"Sr": 16.8, "Pd": 18.1, "Pt": 24.1, "Si": 13.2}}, "ground_state": {"method": "r²SCAN", "program": "our DFT code", "energy_above_hull_meV_per_atom": 109, "magnetic_order": "none"}, "run_times": {"this_property": ["Our DFT code, r²SCAN single point with Bader charges (10 atoms, 486 k-points): 57 s on 4 vCPUs (AMD EPYC)."]}}